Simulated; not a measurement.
{"formula": "Ba2InIrO6", "space_group": "C2/m", "property": "surface energy and band edges", "of": {"face": "(2 0 -1)", "terminations": ["In, with Ba at 0.40 Å beneath it as cut", "Ba, with O at 0.27 Å beneath it as cut"]}, "method": {"name": "r²SCAN on a slab, with HSE06 for the band edges that are marked so", "program": "dft", "known_error": "Magnets with a gap are untested, and on ten faces of other crystals ionisation energies were on average 0.8 eV too low in r²SCAN and 0.4 eV off in HSE06, and up to 1.7 and 1.1 too low."}, "notes": ["The slab was started in the crystal's magnetic order, and no other was tried at the face.", "The band edges given are the crystal's own.", "The surface stress is rough: in our test on one face of a metal, it went from 0.8 to 1.9 N/m with the mesh and the thickness.", "The moments are sizes, for each element's outermost atoms, however deep those lie. Each is within a sphere whose radius is about 0.4 of its atom's shortest bond, so a change in that bond at the face changes the value by that alone.", "The cut breaks 22.2 Ba–O (2.85 to 3.02 Å) and 5.5 In–O (2.10 to 2.14 Å) bonds per nm², for the two new faces together.", "The slab's two sides differ, so its energy and stress are their means, and any pair of numbers is in the order of the terminations.", "The slab's atoms weren't shaken in DFT, so any distortion that orders the orbitals at the face may have been missed. In our tests with a U on six faces whose ions have a choice of orbitals, shaking lowered two surface energies, by 12 and 23%.", "The slab is bare and stoichiometric. A learned potential (PET-OMat) chose its cut and starting positions, from which r²SCAN relaxed it, with its middle held. A reconstruction may have been missed.", "The remaining notes are on the crystal's structure and ground state.", "A real form can lie above another if it is made at high pressure or temperature. DFT can also misrank two forms, as r²SCAN puts rutile above anatase, and hcp Co above bcc.", "With spin–orbit coupling a gap in r²SCAN is usually too narrow, so it needn't be nearer the real one than the gap without.", "The magnetic orders were compared without spin–orbit coupling, which is strong on Ir, and can change which is lowest.", "r²SCAN can choose the wrong magnetic order, or give one to a crystal that really has none."], "caution": "Some of these results are doubtful; see the notes after them.", "values": {"mean_surface_energy_J_per_m2": 0.88, "ionisation_energy_eV": [3.87, 3.44], "electron_affinity_eV": [3.75, 3.32], "ionisation_energy_hse06_eV": [4.61, 3.98], "electron_affinity_hse06_eV": [3.4, 2.77], "work_function_eV": [3.82, 3.39], "mean_tensile_surface_stress_averaged_over_directions_N_per_m": 0.7, "outer_atoms_move_out_from_slab_middle_A": [{"In": 0.16}, {"Ba": -0.34}], "moment_within_spheres_of_topmost_atoms_μB": [{"Ir": 0.82}, {"Ir": 0.91}], "their_moment_within_spheres_in_the_crystal_μB": [{"Ir": 0.85}, {"Ir": 0.85}]}, "structure": {"cell": {"a": 10.168, "b": 5.855, "c": 14.577, "beta": 90.35}, "sites": [["Ba", "4i", 0.0037, 0, 0.758], ["Ba", "4i", 0.3327, 0, 0.9085], ["Ba", "4i", 0.3412, 0, 0.5999], ["In", "2a", 0, 0, 0], ["In", "4i", 0.325, 0, 0.3513], ["Ir", "2c", 0, 0, 0.5], ["Ir", "4i", 0.3354, 0, 0.1587], ["O", "4i", 0.1304, 0, 0.3994], ["O", "4i", 0.1779, 0, 0.0791], ["O", "4i", 0.4843, 0, 0.2492], ["O", "8j", 0.0796, 0.2578, 0.9131], ["O", "8j", 0.1021, 0.2384, 0.5626], ["O", "8j", 0.2435, 0.2682, 0.7597]], "relaxed_in": "r²SCAN", "starting_structure": "a measured one from the Crystallography Open Database", "slab": {"atoms": 180, "thickness_A": 28.9, "surface_cell": {"a": 5.86, "b": 15.68, "gamma": 100.8}}}, "ground_state": {"method": "r²SCAN", "program": "dft", "energy_above_hull_meV_per_atom": 16, "magnetic_order": "ferromagnetic"}, "notes_on_the_results": {"notes": ["The slab has no gap. That may be because its faces have states of their own or charge passes between them, but also because its d or f electrons have filled other orbitals than in the crystal, so all its values are doubtful.", "HSE06 was run on a mesh that is coarse for a slab with no gap, so its band edges are less sure.", "The values leave out spin–orbit coupling, which takes the crystal's gap from 0.12 to 0.00 eV, and can move both band edges. If it inverts the bands, the real face may have states that cross the gap.", "The remaining notes are on the crystal's structure and ground state.", "The crystal's relaxation began in space group P-3m1 with 30 atoms in the primitive cell, and didn't keep that symmetry.", "The crystal lies 16 meV per atom above another structure of this formula, one from Alexandria in space group Fm-3m.", "Without a U, the gap in r²SCAN of a compound with moments on an open d shell can be several times too narrow.", "By the formula's charges, its Ir has four 5d electrons, and in an octahedron spin–orbit coupling usually leaves such an ion with no moment (J = 0). So the real crystal may well have no moments on Ir, and no order of them. In our tests K₂OsBr₆ and Ba₂YIrO₆ kept their moments even with the coupling, though both are really non-magnetic (Warzanowski et al., doi:10.1103/PhysRevB.108.125120, 2023; and Hammerath et al., arXiv:1707.06027, 2017)."]}, "run_times": {"this_property": ["The learned potential PET-OMat, first guess at the structure, which DFT may not use (60 atoms): 13 s on 4 vCPUs (AMD EPYC).", "The learned potential PET-OMat, screening and relaxations of candidate slabs, 5 runs: from 7 s (at most 96 atoms) to 20 min (at most 200 atoms, 11 faces) on 16 vCPUs (AMD EPYC), summing to 32 min.", "r²SCAN single point, 20 runs (spin-polarised): from 49 s (60 atoms, 6 k-points, cell with vacuum) to 35 min (180 atoms, 10 k-points, cell with vacuum) on 16 vCPUs (AMD EPYC), summing to 2.6 h.", "r²SCAN single point, 5 runs (spin-polarised, cell with vacuum): from 11 min (120 atoms, 60 k-points) to 55 min (180 atoms, 40 k-points) on 32 vCPUs, summing to 2.2 h.", "r²SCAN relaxation in a fixed cell, 11 runs (spin-polarised, cell with vacuum): from 2.2 min (60 atoms, 12 k-points, 6 steps) to 18 min (120 atoms, 28 k-points, 8 steps) on 16 vCPUs (AMD EPYC), summing to 78 min.", "r²SCAN relaxation in a fixed cell, 2 runs (21 k-points, spin-polarised, cell with vacuum, 6 steps): 9.7 min (120 atoms) and 20 min (180 atoms) on 32 vCPUs (AMD EPYC).", "HSE06 single point with band energies (30 atoms, 24 k-points, bands at 3 k-points, spin-polarised): 94 s on 16 vCPUs (AMD EPYC).", "r²SCAN single point with band energies, 4 runs (spin-polarised): from 15 s (30 atoms, 24 k-points, bands at 1 k-point) to 20 min (240 atoms, 5 k-points, bands at 13 k-points, cell with vacuum) on 16 vCPUs, summing to 28 min.", "HSE06 single point (120 atoms, 8 k-points, spin-polarised, cell with vacuum): 22 min on 32 vCPUs (AMD EPYC).", "HSE06 single point, 3 runs (60 atoms, spin-polarised, cell with vacuum): from 6.4 min (6 k-points) to 33 min (8 k-points) on 16 vCPUs (AMD EPYC), summing to 50 min.", "Together these used 189 vCPU-hours.", "These runs were for 5 cuts of its faces together."]}}